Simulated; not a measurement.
{"formula": "CuH", "space_group": "P6_3mc", "property": "the elastic constants, and the bulk, shear and Young's moduli", "method": {"name": "small strains, starting from the crystal as relaxed in RPBE", "program": "our DFT code", "run_in": "RPBE", "as_run": ["Our DFT code strained the relaxed crystal, in RPBE."], "in_general": "The cell is strained slightly along each independent direction, its atoms are relaxed, and the elastic constants are read from the stresses, in the ground state's own method and magnetic order. The moduli are Hill's means for a dense polycrystal at 0 K. They say how a perfect crystal gives at first, and nothing of when it yields or breaks. Our DFT code, VASP or ABINIT gives the forces and stresses, and our own scripts fit the constants to them. Outside our DFT code they also relax the atoms, and they correct VASP's stress for its cutoff."}, "notes": ["Our DFT code strained the relaxed crystal, in RPBE."], "values": {"bulk_modulus_in_GPa": 98, "shear_modulus_in_GPa": 32, "Young's_modulus_in_GPa": 86}, "structure": {"cell": {"a": 2.893, "c": 4.631}, "sites": [["Cu", "2b", "1/3", "2/3", 0], ["H", "2b", "1/3", "2/3", 0.3803]], "relaxed_in": "RPBE", "starting_structure": "a measured one from the Crystallography Open Database"}, "notes_on_the_results": {"notes": ["Elastic constants in GPa (atoms relaxed under strains of about 1%, x along a and y in the plane of a and b): C₁₁ = 140, C₁₂ = 77.2, C₁₃ = 77.1, C₃₃ = 139, C₄₄ = 32.6.", "A polycrystal, by Hill's mean: bulk modulus 98.0 GPa, shear modulus 31.8 GPa, Young's modulus 86.1 GPa, Poisson's ratio 0.35."]}, "run_times": {"this_calculation": ["Our DFT code, RPBE relaxation in a fixed cell for the elastic constants, 4 runs (4 atoms, 1,764 k-points, 3 steps): 4 to 10 s each on 4 vCPUs (AMD EPYC), summing to 27 s."]}}